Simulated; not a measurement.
{"formula": "SrCl2F8", "space_group": "I422", "property": "electric field gradients and quadrupole couplings", "method": {"name": "r²SCAN", "program": "dft", "known_error": "In our tests on 74 crystals, 83 quadrupole couplings of various elements lay typically 10% from the measured ones, and within 25% four times in five, though small ones can be far off."}, "notes": ["The gradients are for atoms at rest. Vzz is the tensor's principal value of largest size. A coupling is the size of eQVzz/h, for the isotope's tabulated quadrupole moment Q (Stone, IAEA, INDC(NDS)-0833, 2021).", "The remaining notes are on the crystal's structure and ground state.", "The gap of a halide in r²SCAN is typically 25 to 35% too narrow, by our tests."], "structure": {"cell": {"a": 5.768, "c": 10.531}, "sites": [["Sr", "2a", 0, 0, 0], ["Cl", "4d", 0, 0.5, 0.25], ["F", "16k", 0.1526, 0.3384, 0.8722]], "relaxed_in": "r²SCAN", "starting_structure": "a calculated one from the Alexandria database"}, "values": {"sites": {"Sr": {"Vzz_1e21_V_per_m2": 2.46, "asymmetry": 0.0, "isotope": "87Sr", "quadrupole_coupling_size_MHz": 18.2, "highest_NQR_line_MHz": 3.03}, "Cl": {"Vzz_1e21_V_per_m2": -78.2, "asymmetry": 0.0, "Vzz_axis": "at right angles to c", "isotope": "35Cl", "quadrupole_coupling_size_MHz": 155, "highest_NQR_line_MHz": 77.3}, "F": {"Vzz_1e21_V_per_m2": 23.4, "asymmetry": 0.06}}}, "ground_state": {"method": "r²SCAN", "program": "dft", "energy_above_hull_meV_per_atom": 33, "magnetic_order": "none"}, "notes_on_the_results": {"notes": ["Among the atoms of Cl, Vzz lies along 2 different directions.", "By Löwdin's projections, Cl's p orbital along the axis of Vzz holds 1.99 electrons, and the two across it 0.89 each on average. These counts move charge from anions to cations, so they compare only between sites with like neighbours, and to about 0.03 electron. In our tests such counts followed large changes of a gradient, but not always those of about 10%."]}, "run_times": {"this_property": ["r²SCAN single point with electric field gradients (11 atoms, 245 k-points): 15 s on 4 vCPUs (Intel Xeon).", "r²SCAN single point (11 atoms, 245 k-points): 10 s on 4 vCPUs (Intel Xeon).", "Together these used 1.7 vCPU-minutes."]}}